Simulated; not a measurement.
{"formula": "Nb3Ru2Au", "space_group": "P4/mmm", "property": "plasma frequency and Fermi velocity", "method": {"name": "r²SCAN", "program": "The DFT code and BoltzTraP2 26.3.1", "known_error": "In our tests on 28 metals, its plasma frequencies missed the measured ones by 13% in the median and were mostly too high, most of all in the magnets Fe and FeSn, at 1.7 and 2.6 times the measured."}, "notes": ["BoltzTraP2 interpolated the bands from 198 irreducible k-points. The sums over the Fermi surface are at 300 K, without spin–orbit coupling. The plasma frequency is Drude's, unscreened. All electrons are taken to have one mean free path λ, which isn't calculated. Correlations that make electrons heavier are left out."], "values": {"plasma_frequency_eV": 4.95, "rms_fermi_velocity_1e5_m_per_s": 4.46, "resistivity_times_mean_free_path_1e-16_ohm_m2": 9.84, "lowest_plasma_frequency_eV": 2.87, "highest_plasma_frequency_eV": 5.71, "resistivity_times_mean_free_path_along_best_axis_1e-16_ohm_m2": 7.4, "resistivity_times_mean_free_path_along_worst_axis_1e-16_ohm_m2": 28.8}, "structure": {"cell": {"a": 3.009, "c": 10.927}, "sites": [["Nb", "1a", 0, 0, 0], ["Nb", "2g", 0, 0, 0.3135], ["Ru", "2h", 0.5, 0.5, 0.1443], ["Au", "1d", 0.5, 0.5, 0.5]], "relaxed_in": "r²SCAN", "starting_structure": "a calculated one from the Alexandria database"}, "ground_state": {"method": "r²SCAN", "program": "dft", "energy_above_hull_meV_per_atom": 63, "magnetic_order": "none"}, "notes_on_the_results": {"notes": ["The plasma frequency is 5.71 eV in the ab plane and 2.87 along c, with a root mean square of 4.95. On their own k-mesh, these sums have 0.78 states per eV and atom at the Fermi level.", "The resistivity times λ is 7.40 × 10⁻¹⁶ Ω m² in the ab plane and 28.8 along c, with a harmonic mean of 9.84."]}, "run_times": {"this_property": ["r²SCAN single point with band energies, 3 runs (6 atoms, 486 k-points): from 12 s (bands at 84 k-points) to 34 s (bands at 320 k-points) on 4 vCPUs (AMD EPYC), summing to 63 s.", "BoltzTraP2, band interpolation and Boltzmann transport, 2 runs (6 atoms): 9 s (8 bands, 84 irreducible k-points) and 11 s (9 bands, 198 irreducible k-points) on 4 vCPUs (AMD EPYC).", "Together these used 5.5 vCPU-minutes."]}}